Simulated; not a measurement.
{"formula": "KPb2UBr8", "space_group": "P2/m", "property": "electric field gradients and quadrupole couplings", "method": {"name": "r²SCAN+U (U = 1 eV on uranium)", "program": "dft", "known_error": "In our tests on 74 crystals, none a known magnet or with a U, 83 quadrupole couplings lay typically 10% from the measured ones, but small ones can be far off, and in four salts with nearly degenerate d orbitals Fe's Mössbauer splittings were mostly 1.6 to 3 times too large."}, "notes": ["The gradients are for atoms at rest. Vzz is the tensor's principal value of largest size. A coupling is the size of eQVzz/h, for the isotope's tabulated quadrupole moment Q (Stone, IAEA, INDC(NDS)-0833, 2021). A site's number counts its element's sites in the structure's order.", "Spin–orbit coupling is left out, which can move the gradients at and beside Pb and U. In our tests it moved some heavy elements' by next to nothing, and Bi's in Bi₂Se₃ by over half.", "We haven't compared a gradient at Pb with measurement, so the known error doesn't cover it.", "The gradients are those of the magnetic state, whose order, uneven filling of the orbitals or slight distortion can give a site a gradient or an asymmetry that the structure's symmetry forbids. Where it makes a site's atoms differ, the largest is given. An NQR line leaves out the hyperfine field of that order, which would split it.", "The remaining notes are on the crystal's structure and ground state.", "The ground state's moments on uranium are the spins alone, without the orbital moments that spin–orbit coupling brings. The real moments on uranium, and their order, may be quite different, or they may vanish.", "Without spin–orbit coupling, the gap in r²SCAN+U of a compound of Pb, Bi or Po can be far wider than the real one, as it is in PbTe and Bi₂Te₃.", "With spin–orbit coupling a gap in r²SCAN+U is usually too narrow, so it needn't be nearer the real one than the gap without.", "r²SCAN+U can choose the wrong magnetic order, or give one to a crystal that really has none."], "caution": "Some of these results are doubtful; see the notes after them.", "values": {"sites": {"K": {"Vzz_1e21_V_per_m2": 0.45, "asymmetry": 0.89, "isotope": "39K", "quadrupole_coupling_size_MHz": 0.656, "highest_NQR_line_MHz": 0.368}, "Pb": {"Vzz_1e21_V_per_m2": -7.89, "asymmetry": 0.37}, "U": {"Vzz_1e21_V_per_m2": null}, "Br1": {"Vzz_1e21_V_per_m2": -15.7, "asymmetry": 0.64, "Vzz_axis": "at 88° to its shortest bond (to Pb)", "isotope": "79Br", "quadrupole_coupling_size_MHz": 117, "highest_NQR_line_MHz": 62.5}, "Br2": {"Vzz_1e21_V_per_m2": -14.2, "asymmetry": 0.5, "Vzz_axis": "at 80° to its shortest bond (to U)", "isotope": "79Br", "quadrupole_coupling_size_MHz": 106, "highest_NQR_line_MHz": 54.9}, "Br3": {"Vzz_1e21_V_per_m2": 14.5, "asymmetry": 0.48, "Vzz_axis": "at 30° to its shortest bond (to U)", "isotope": "79Br", "quadrupole_coupling_size_MHz": 108, "highest_NQR_line_MHz": 56.0}}}, "structure": {"cell": {"a": 6.886, "b": 9.222, "c": 7.232, "beta": 90.61}, "sites": [["K", "1a", 0, 0, 0], ["Pb", "2l", 0.5, 0.2448, 0.5], ["U", "1b", 0, 0.5, 0], ["Br", "2m", 0.2646, 0, 0.6353], ["Br", "2n", 0.242, 0.5, 0.665], ["Br", "4o", 0.2486, 0.272, 0.1528]], "relaxed_in": "r²SCAN+U (U = 1 eV on uranium)", "starting_structure": "a calculated one from the Alexandria database"}, "ground_state": {"method": "r²SCAN+U", "program": "dft", "energy_above_hull_meV_per_atom": 40, "magnetic_order": "ferromagnetic", "kind_of_order_is_decided_in_this_method": false}, "notes_on_the_results": {"notes": ["In 10²¹ V/m², Vzz comes out as +5.31 (asymmetry 0.03) at U. That isn't given as a value, since the f shell may be partly filled, and this calculation can't be relied on for which of its orbitals are filled.", "By Löwdin's projections, Br1's p orbital along the axis of Vzz holds 1.94 electrons, and the two across it 1.76 each on average; Br2's p orbital along the axis of Vzz holds 1.90 electrons, and the two across it 1.76 each on average; Br3's p orbital along the axis of Vzz holds 1.71 electrons, and the two across it 1.87 each on average. These counts move charge from anions to cations, so they compare only between sites with like neighbours, and to about 0.03 electron. In our tests an imbalance of under 0.2 electron followed the gradient poorly.", "Where the asymmetry is near 1, Vzz's sign and axis say little.", "The remaining notes are on the crystal's structure and ground state.", "The magnetic order is undecided, since the lowest states are too close to rank with confidence.", "The electrons with a U may settle in several states, and this is the lowest that a search found in this cell."]}, "run_times": {"this_property": ["r²SCAN+U single point with electric field gradients (12 atoms, 96 k-points, spin-polarised): 74 s on 16 vCPUs (Intel Xeon).", "r²SCAN+U single point (12 atoms, 96 k-points, spin-polarised): 69 s on 16 vCPUs (Intel Xeon).", "Together these used 38 vCPU-minutes."]}}